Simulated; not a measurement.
{"formula": "Ca2Pt7AlP3", "space_group": "I-4m2", "property": "relaxed structure and formation energy", "method": {"name": "r²SCAN", "program": "our DFT code", "known_error": "On compounds other than oxides and halides in our tests, it missed measured formation enthalpies by 0.06 eV per atom and volumes by 1.6% on average. Its competing phases and elements may have used any of our builds. Put on one zero, their energies agreed within 0.13 meV per atom in nine of ten, but about one magnetic run in fifty ended in another state."}, "notes": ["A learned potential took the relaxation's first steps, and DFT finished it. No distortion of lower symmetry was looked for, except any that an order of spins or orbitals brings, so the crystal may be unstable against one.", "The values with spin–orbit coupling rest on a further run, with no atom moved. All the others leave it out. In our tests on six compounds, our DFT code and VASP differed by 0.01 eV per atom on average in the coupling's effect on the formation energy.", "The hull is built from a list of measured and predicted phases of these elements, in the same method. Most of those were relaxed by a learned potential and then loosely by DFT, which in a few left the potential's cell as it was.", "In our tests the cohesive energies of 22 transition metals missed by 0.4 eV per atom on average, and a compound carries its elements' errors in proportion.", "The states at the Fermi level are averaged over about 0.1 eV.", "A label such as Pt1 counts that element's sites, in the structure's order.", "Our list of phases has no other structure of this formula, so none was compared.", "The relaxed crystal is itself among the listed phases, one from the Materials Project."], "values": {"formation_energy_eV_per_atom": -1.01, "energy_above_hull_meV_per_atom": 0, "cohesive_energy_eV_per_atom": 5.45, "band_gap_eV": 0.0, "states_at_fermi_level_per_eV_per_atom": 0.3, "unenhanced_sommerfeld_coefficient_mJ_per_K2_per_mol_of_atoms": 0.71, "density_g_per_cm3": 11.99, "volume_Å3_per_atom": 16.68, "magnetic_order": "none", "formation_energy_with_spin_orbit_eV_per_atom": -0.981, "band_gap_with_spin_orbit_eV": 0.0, "states_at_fermi_level_with_spin_orbit_per_eV_per_atom": 0.29, "dimensions_of_bonding": 3, "is_polar": false, "nearest_neighbours_Å": {"Pt–P": 2.28, "Pt–Al": 2.78, "Pt–Pt": 2.78, "Ca–P": 3.02}, "neighbours": {"Ca": "6 P (2 at 3.02 and 4 at 3.08 Å) and 4 Pt at 3.04 Å [CaP₆ trigonal prism]", "Pt1": "8 Pt (4 at 2.78 and 4 at 2.81 Å) and 4 Al at 2.83 Å [cuboctahedron]", "Pt2": "3 P (1 at 2.28 and 2 at 2.32 Å) [PtP₃ trigonal plane]", "Pt3 and Pt4": "2 P at 2.40 to 2.43 Å (111 to 113° apart), 6 Pt at 2.78 to 2.83 Å and 2 Al at 2.78 to 2.81 Å", "Al": "12 Pt (4 at 2.78, 4 at 2.81 and 4 at 2.83 Å) [cuboctahedron]", "P1": "4 Pt at 2.32 Å and 4 Ca at 3.02 Å", "P2": "5 Pt (1 at 2.28, 2 at 2.40 and 2 at 2.43 Å) and 4 Ca at 3.08 Å"}, "lowest_mixture_of_other_formulas": [{"formula": "CaPt3P", "space_group": "P4/nmm", "share_of_atoms": 0.526, "formation_energy_eV_per_atom": -0.967, "structure_is_by_analogy": true}, {"formula": "Pt5Al3", "space_group": "Pbam", "share_of_atoms": 0.205, "formation_energy_eV_per_atom": -0.96, "structure_is_from": "the Materials Project"}, {"formula": "CaPt4P6", "space_group": "C2/c", "share_of_atoms": 0.169, "formation_energy_eV_per_atom": -0.937, "structure_is_by_analogy": true}, {"formula": "CaPtP", "space_group": "Pmc2_1", "share_of_atoms": 0.1, "formation_energy_eV_per_atom": -1.29, "structure_is_from": "the Materials Project"}], "energy_above_that_mixture_meV_per_atom": -18}, "structure": {"cell": {"a": 4.008, "c": 26.998}, "sites": [["Ca", "4e", 0, 0, 0.3339], ["Pt", "2a", 0, 0, 0], ["Pt", "4e", 0, 0, 0.2064], ["Pt", "4f", 0, 0.5, 0.0711], ["Pt", "4f", 0, 0.5, 0.5731], ["Al", "2b", 0, 0, 0.5], ["P", "2c", 0, 0.5, 0.25], ["P", "4e", 0, 0, 0.1219]], "relaxed_in": "r²SCAN", "before_relaxation": {"source": "a calculated one from the Materials Project", "space_group": "I-4m2", "cell": {"a": 4.009, "c": 27.014}, "sites": [["Ca", "4e", 0, 0, 0.3339], ["Pt", "2a", 0, 0, 0], ["Pt", "4e", 0, 0, 0.2063], ["Pt", "4f", 0, 0.5, 0.0711], ["Pt", "4f", 0, 0.5, 0.573], ["Al", "2b", 0, 0, 0.5], ["P", "2c", 0, 0.5, 0.25], ["P", "4e", 0, 0, 0.1218]]}}, "notes_on_the_results": {"notes": ["Through its 6 P, Ca shares faces with 2 Ca, edges with 2 Ca and 9 Pt, and corners with 8 Ca (Ca–P–Ca 124 to 134°) and 10 Pt. Through its 3 P, Pt2 shares edges with 5 Ca, and corners with 2 Ca and 10 Pt (Pt–P–Pt 105 to 124°). Through their 2 P, Pt3 and Pt4 each share edges with 2 Ca, and corners with 4 Ca and 8 Pt (Pt–P–Pt 72 to 124°). That count leaves out Al.", "The formation energy is relative to fcc Ca, fcc Pt, fcc Al and black P (measured enthalpies usually start from red P or else from white P, which lies higher).", "No lower state came from starting with parallel spins."]}, "run_times": {"relaxation_and_ground_state": ["The learned potential PET-MAD, first guess at the structure, which DFT may not use (13 atoms): 10 s on 4 vCPUs (Intel Xeon).", "Our DFT code, r²SCAN single point, 5 runs (13 atoms): from 15 s (144 k-points, light settings) to 33 s (400 k-points) on 4 vCPUs (AMD EPYC), summing to 2.0 min.", "Our DFT code, r²SCAN relaxation (13 atoms, 243 k-points, 6 steps): 13 s on 16 vCPUs (AMD EPYC).", "Our DFT code, r²SCAN single point with band energies (13 atoms, 200 k-points, bands at 106 k-points): 21 s on 16 vCPUs (AMD EPYC).", "Our DFT code, r²SCAN single point with density of states (13 atoms, 147 k-points, 1,176-point k-mesh for the density of states): 16 s on 16 vCPUs (AMD EPYC).", "Our DFT code, r²SCAN+SOC single point with density of states (13 atoms, 147 k-points, 1,176-point k-mesh for the density of states): 49 s on 16 vCPUs (AMD EPYC).", "Together these used 35 vCPU-minutes."]}}